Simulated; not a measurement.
{"formula": "SnS2", "space_group": "P-3m1", "property": "point defect", "of": {"defect": "interstitial Sn"}, "method": {"name": "DD-RSH-CAM supercell at one k-point, with the atoms held where r²SCAN+rVV10 left them after a search in PBEsol, and corrected for its size", "program": "VASP 6.6.1, with our DFT code for the band gap and the permittivities, and pydefect 0.10.1 for the correction", "known_error": "This sort of defect wasn't checked systematically, but donors' levels deeper than 0.1 eV were 0.4 eV from measured ones on average, and anion vacancies' 0.2 eV."}, "notes": ["Charges from +4 to 0 were calculated, in a supercell of 54 atoms whose images lie 11.0 Å apart. There, at one mean-value k-point, away from Γ, VASP relaxed 21 defect structures with PBEsol, and then, with r²SCAN+rVV10, the best at each charge that the defect held. A relaxation stops, often at its first step in the second functional, once it is predicted to gain under 4 meV more in the first or 8 meV in the second, and that gain is counted. One that runs out of steps may have up to 50 meV left. The size correction (after Kumagai and Oba) uses a static permittivity of 5.6 to 17.0 by axis.", "VASP then ran DD-RSH-CAM on four of the defect's structures and on the perfect cell, with the atoms held. Those are the states that were stable in r²SCAN or might become so, and the hybrid hasn't tested any other charge. The valence-band top is the perfect cell's highest level, moved by r²SCAN's step from its k-point to the true top, and the gap of 2.7 eV is DD-RSH-CAM's by our DFT code. These values leave out spin–orbit coupling, which hardly changes the ground state's gap. DD-RSH-CAM's share of exact exchange falls from 100% at short range to 15% at long range, which is the inverse of the crystal's electronic permittivity, and is half way between at 0.4 Å.", "Only the nearest neighbours are listed, so longer bonds may be left out.", "The remaining notes are on the crystal's structure and ground state.", "The gap in r²SCAN+rVV10 is typically 20 to 30% too narrow, by our tests."], "caution": "Some of these results are doubtful; see the notes after them.", "values": {"host_band_gap_eV": 2.69, "stable_charges": [4, 2, 0], "further_charges_may_be_stable": true, "transition_levels": [{"charges": "+4/+2", "above_valence_band_eV": 1.27, "below_conduction_band_eV": 1.42}, {"charges": "+2/0", "above_valence_band_eV": 2.23, "below_conduction_band_eV": 0.47}]}, "structure": {"cell": {"a": 3.661, "c": 5.965}, "sites": [["Sn", "1a", 0, 0, 0], ["S", "2d", "1/3", "2/3", 0.2455]], "relaxed_in": "r²SCAN+rVV10", "starting_structure": "a measured one from the Crystallography Open Database"}, "ground_state": {"method": "r²SCAN+rVV10", "program": "our DFT code", "energy_above_hull_meV_per_atom": 0, "magnetic_order": "none"}, "notes_on_the_results": {"notes": ["As the Fermi level rises through the gap, the defect's charge goes from +4 to +2, then 0. (+4/+2) lies 1.27 eV above the valence-band top and 1.42 eV below the conduction-band bottom. It takes more than one electron at once, but there the charge +3 lies 0.04 eV higher, so near that a negative U isn't shown. (+2/0) lies 2.23 eV above the valence-band top and 0.47 eV below the conduction-band bottom. It takes more than one electron at once (negative U), and there the charge +1 lies 0.30 eV higher by a hydrogen-like estimate. No negative state was found to be stable in the gap.", "Counting from the valence-band top, the study from r²SCAN+rVV10's energies, in HSE06's gap of 2.3 eV, has (+4/+3) at 1.03 eV; (+3/+2) at 1.07 eV; (+2/0) at 1.95 eV. That puts (+4/+3) 1.29 eV, (+3/+2) 1.25 eV and (+2/0) 0.37 eV below HSE06's conduction-band bottom.", "At a charge of +2, it has 6 S at 2.71 Å. At a charge of 0, it has 6 S at 2.66 to 3.00 Å and 1 Sn at 2.97 Å. At a charge of +4, it has 6 S at 2.57 Å.", "No run was made at a negative charge, since the search stops where PBEsol shows no level of the defect's own for more electrons, so such a state isn't ruled out."]}, "run_times": {"this_property": ["Our DFT code, r²SCAN DFPT permittivity and Born charges with their ground state (3 atoms, 243 k-points, further k-points of its own for the field's response): 18 s on 4 vCPUs (AMD EPYC).", "Our DFT code, RPA@r²SCAN dielectric matrix at one q-point with its ground state (3 atoms, 9 k-points, 621 empty bands, 150 eV screening cutoff): 5 s on 4 vCPUs (AMD EPYC).", "Our DFT code, DD-RSH-CAM single point (3 atoms, 196 k-points): 13 s on 16 vCPUs (AMD EPYC).", "Our DFT code, DD-RSH-CAM's screened stand-in single point with band energies (3 atoms, 196 k-points, bands at 3 k-points): 21 s on 16 vCPUs (AMD EPYC).", "Our DFT code, r²SCAN single point, 2 runs (3 atoms): 3 s (196 k-points) and 4 s (700 k-points) on 4 vCPUs.", "Our DFT code, r²SCAN single point with band energies, 4 runs (3 atoms): from 3 s (196 k-points, bands at 32 k-points) to 7 s (288 k-points, bands at 4 k-points) on 4 vCPUs, summing to 18 s.", "Our DFT code, HSE06 single point with band energies (3 atoms, 196 k-points, bands at 3 k-points): 13 s on 16 vCPUs (AMD EPYC).", "Our DFT code, r²SCAN DFPT Γ-point phonons, permittivity and Born charges with their ground state (3 atoms, 243 k-points, further k-points of its own for the field's response): 20 s on 4 vCPUs (AMD EPYC).", "pydefect, finite-size charge corrections, 22 runs: 2 to 3 s each on 4 vCPUs, summing to 54 s.", "Its runs, timed or not, include those on the perfect crystal, and the semilocal search for the defect's structures."]}}